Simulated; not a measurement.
{"formula": "C26H6F10N2", "space_group": "P-1", "property": "effective masses", "method": {"name": "r²SCAN+rVV10 without spin–orbit coupling or phonons, as the bare bands' conductivity masses, averaged over each edge's carriers at 300 K", "program": "The DFT code and BoltzTraP2 26.3.1"}, "notes": ["A carrier's mass is the harmonic mean over directions.", "The distance to the next band is the least at one k-point, among the states within 0.1 eV of the edge.", "Coordinates of k are in the reciprocal axes of the conventional cell.", "The remaining notes are on the crystal's structure and ground state.", "In a crystal of molecules, the gap in r²SCAN+rVV10 was typically 35 to 45% narrower than by G₀W₀ in our tests."], "caution": "Some of these results are doubtful; see the notes after them.", "structure": {"cell": {"a": 5.788, "b": 7.797, "c": 11.009, "alpha": 87.58, "beta": 84.27, "gamma": 91.5}, "sites": [["C", "2i", 0.0018, 0.4201, 0.3413], ["C", "2i", 0.0206, 0.7786, 0.0756], ["C", "2i", 0.0288, 0.2603, 0.0426], ["C", "2i", 0.0701, 0.4468, 0.457], ["C", "2i", 0.0799, 0.2904, 0.1437], ["C", "2i", 0.0907, 0.0886, 0.732], ["C", "2i", 0.11, 0.8547, 0.3138], ["C", "2i", 0.1324, 0.1255, 0.8495], ["C", "2i", 0.1418, 0.3222, 0.2617], ["C", "2i", 0.2227, 0.7242, 0.1242], ["C", "2i", 0.2663, 0.7604, 0.2418], ["C", "2i", 0.3452, 0.256, 0.3021], ["C", "2i", 0.3937, 0.287, 0.4203], ["H", "2i", 0.1561, 0.5245, 0.6854], ["H", "2i", 0.4599, 0.1815, 0.2427], ["H", "2i", 0.4525, 0.7649, 0.5448], ["N", "2i", 0.2606, 0.3792, 0.4968], ["F", "2i", 0.1522, 0.8888, 0.4265], ["F", "2i", 0.2403, -0.0019, 0.6631], ["F", "2i", 0.3233, 0.0655, 0.8926], ["F", "2i", 0.3755, 0.6341, 0.0575], ["F", "2i", 0.4544, 0.7022, 0.2882]], "relaxed_in": "r²SCAN+rVV10", "starting_structure": "a measured one from the Crystallography Open Database"}, "values": {"electron_mass_mₑ": 7.3, "electron_masses_by_direction_mₑ": {"at 19° from [011]": 4.8, "at 23° from [1−11]": 8.2, "at 23° from [11−1]": 12}, "electron_density_of_states_mass_mₑ": 7.2, "effective_density_of_conduction_states_at_300_K_per_cm3": 4.9e+20, "conduction_bottom_at": "near k = (0.47, 0.07, 0.14)", "distance_to_the_next_conduction_band_eV": 0.11, "hole_mass_mₑ": 5.3, "hole_masses_by_direction_mₑ": {"at 18° from [111]": 3.5, "at 10° from [01−1]": 5.2, "at 16° from the normal to the bc plane": 12}, "hole_density_of_states_mass_mₑ": 5.9, "effective_density_of_valence_states_at_300_K_per_cm3": 3.6e+20, "valence_top_at": "near k = (0, 0.08, 0.21)", "distance_to_the_next_valence_band_eV": 0.07}, "ground_state": {"method": "r²SCAN+rVV10", "program": "dft", "energy_above_hull_meV_per_atom": 418, "magnetic_order": "none"}, "notes_on_the_results": {"notes": ["HSE06 puts the conduction bottom at zone-boundary point k = (0.5, 0, 0), so the electrons' masses may differ from these."], "on_the_method": {"known_error": "We have no test on crystals of molecules or on bands as narrow as its electrons' and holes', whose masses depend strongly on the functional, and whose real carriers often hop as small polarons."}}, "run_times": {"this_property": ["r²SCAN+rVV10 single point with band energies, 6 runs (44 atoms, 20 k-points): from 7 s (bands at 2 k-points) to 45 s (bands at 267 k-points) on 16 vCPUs (AMD EPYC), summing to 3.1 min.", "BoltzTraP2, band interpolation and Boltzmann transport (44 atoms, 6 bands, 582 irreducible k-points): 5 s on 4 vCPUs (Intel Xeon).", "Together these used 50 vCPU-minutes."]}}